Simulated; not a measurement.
{"formula": "ScZr2Zn", "space_group": "P4mm", "property": "magnetic moments under pressure", "method": {"name": "r²SCAN, from cells of slightly less and more volume with the shape and atoms relaxed, at 0 K", "program": "dft", "known_error": "In our tests of r²SCAN on three strongly magnetic metals, the net moment's fall with pressure was within 12% of the measured one in two of them, but three times too small in YFe₂, and in 29 crystals whose d ln m/d ln V was 1 or more, another meta-GGA found no magnetic order in half, and typically differed by a factor of two in the rest."}, "caution": "Some of these results are doubtful; see the notes after them.", "structure": {"cell": {"a": 3.247, "c": 8.047}, "sites": [["Sc", "1a", 0, 0, 0], ["Zr", "1a", 0, 0, 0.4399], ["Zr", "1b", 0.5, 0.5, 0.7112], ["Zn", "1b", 0.5, 0.5, 0.2151]], "relaxed_in": "r²SCAN", "starting_structure": "a calculated one from the Alexandria database"}, "values": {"log_moment_slope_with_log_volume": null, "hydrostatic_bulk_modulus_GPa": 80.0}, "ground_state": {"method": "r²SCAN", "program": "dft", "energy_above_hull_meV_per_atom": 44, "magnetic_order": "ferromagnetic", "kind_of_order_is_decided_in_this_method": false}, "notes_on_the_results": {"notes": ["With 2% less and more volume (steps of 0.02 in ln V), and the shape and atoms relaxed, in the same magnetic order, the pressure changes by +1.61 and −1.59 GPa, which is a bulk modulus of 80.0 GPa. Each 1% of volume changes a by 0.37% and c by 0.27%.", "The integral of the spin density's size, which is 0.16 μB per atom, changes by −19.59% when squeezed and by +8.23% when stretched. Those make no single slope, as where the spin state changes. The squeezed side alone gives a d ln m/d ln V of 9.79 and the stretched side 4.11, and neither counts as a result.", "Its elastic constants didn't settle whether the structure is mechanically stable, and these results are for it with its symmetry kept.", "The remaining notes are on the crystal's structure and ground state.", "The magnetic order is undecided, since the lowest states are too close to rank with confidence. DFT often gives a metal weak moments that the real one lacks, so this one's may not be real."]}, "run_times": {"this_property": ["r²SCAN relaxation in a fixed cell, 7 runs (4 atoms, 2,400 k-points, spin-polarised): from 30 s (1 step) to 82 s (4 steps) on 16 vCPUs, summing to 6.3 min."]}}